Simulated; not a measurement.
{"formula": "AuAsO2", "space_group": "C2", "property": "band gap under pressure", "method": {"name": "r²SCAN+rVV10, from cells of slightly less and more volume with the shape and atoms relaxed, at 0 K", "program": "dft", "known_error": "In our tests of r²SCAN on nine mostly stiff crystals without moments, the gap's dE/d ln V was on average 1.0 eV from the measured one and its dE/dP 7 meV per GPa, though a soft crystal's error per GPa can be many times that."}, "notes": ["The slopes leave out spin–orbit coupling, which can change them.", "The remaining notes are on the crystal's structure and ground state.", "In our tests on compounds of Rh, Ir, Pd, Pt or Au with oxygen or a halogen, the gap in r²SCAN+rVV10 was typically 30 to 50% narrower than HSE06's, which may itself be too wide.", "With spin–orbit coupling a gap in r²SCAN+rVV10 is usually too narrow, so it needn't be nearer the real one than the gap without."], "structure": {"cell": {"a": 9.937, "b": 4.522, "c": 6.137, "beta": 93.74}, "sites": [["Au", "4c", 0.0062, 0, 0.2652], ["As", "4c", 0.2043, 0.1966, 0.8267], ["O", "4c", 0.1754, 0.4722, 0.0259], ["O", "4c", 0.1978, 0.8565, 0.3525]], "relaxed_in": "r²SCAN+rVV10", "starting_structure": "a calculated one from the Alexandria database"}, "values": {"gap_slope_with_pressure_meV_per_GPa": -123, "gap_slope_with_log_volume_eV": 4.34, "least_direct_gap_slope_with_log_volume_eV": 4.34, "hydrostatic_bulk_modulus_GPa": 35.3}, "ground_state": {"method": "r²SCAN+rVV10", "program": "dft", "energy_above_hull_meV_per_atom": 155, "band_gap_eV": 1.81, "band_gap_with_spin_orbit_eV": 1.65, "magnetic_order": "none"}, "notes_on_the_results": {"notes": ["With 2% less and more volume (steps of 0.02 in ln V), and the shape and atoms relaxed, the pressure changes by +0.74 and −0.67 GPa, which is a bulk modulus of 35.3 GPa. Each 1% of volume changes a by −0.03%, b by 0.60% and c by 0.44%, and the angles too.", "The r²SCAN+rVV10 gap changes by −86 meV when squeezed and by +88 meV when stretched, so dE/d ln V is 4.34 eV and dE/dP is −122.8 meV per GPa.", "The gap stays direct, so the least direct gap has nearly the same slope."]}, "run_times": {"this_property": ["r²SCAN+rVV10 relaxation in a fixed cell, 9 runs (8 atoms, 288 k-points): from 14 s (4 steps) to 28 s (8 steps) on 16 vCPUs (AMD EPYC), summing to 2.8 min.", "r²SCAN+rVV10 single point with band energies, 3 runs (8 atoms, 72 k-points, bands at 78 k-points): 17 to 20 s each on 4 vCPUs (AMD EPYC), summing to 56 s.", "Together these used 49 vCPU-minutes."]}}